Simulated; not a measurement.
{"step": "SiH4* → SiH3* + H*", "covered_by": "Si*, 21 in the cell, or 16.9 a nm²", "face": "tetragonal MoSi₂(112)", "about": "Part of a network of reactions for the thermal atomic layer deposition of MoSi2 on itself. The slab was cut from the crystal at rev-vdW-DF2's lattice (a = 3.215, c = 7.867 Å), and is 8.3 Å thick, with its lowest 57% of atoms held and Si outermost. In rev-vdW-DF2 it had the lowest surface energy of 19 endings of 9 low-index faces that aren't polar, each in its smallest cell, at chemical potentials midway between those of the film's equilibria with its two neighbouring solids. In rev-vdW-DF2's tests of this slab with Cl, CO and an adatom, a finer k-mesh than the energies' moved an energy of adsorption by up to 0.02 eV (1.8%), a wider cell (where the site was the same) by 0.03 eV (2.3%), and more held layers by 0.09 eV (7.4%), where the percentages are of those energies' mean size. Its outer atoms shift off their symmetric places, in patterns that lie within 0.02 eV a cell of one another. The film is taken to be this form of the crystal, though it may grow in another, or be amorphous.", "method": "Plane-wave PAW DFT in our DFT code. rev-vdW-DF2 made the structures and vibrations, from starts that learned potentials proposed, and r²SCAN+rVV10, optB88-vdW and RPBE are single points on those structures. optB88-vdW is close kin to rev-vdW-DF2, so their agreement shows little. RPBE has no dispersion, so it binds large fragments too weakly, to the slab and to each other. A star marks what is adsorbed. Energies are electronic, with no zero-point energy unless they say so. PET-MAD ran with D3 dispersion. The slab is Mo24Si60, with its lowest 48 atoms held, in a cell of 1.24 nm² by 27.5 Å, with a dipole correction. Its k-mesh is 2×2 shifted for structures and 3×3 for energies, which are extrapolated from a Gaussian smearing of 0.2 eV. Each energy had a search for lower electronic states. rev-vdW-DF2's also tested for a magnet, and the other methods have spin only where it found one. In a bond or a structure the slab's atoms are marked (s) and the layer's (l), and z is from the slab's highest atom under the layer alone. Atoms count as bonded within 1.22 times the sum of their covalent radii plus 0.1 Å, and hollows of different stacking aren't told apart. Wavenumbers are with the slab held still, so by the reduced mass the stretch of a bond to one of its atoms is too low, by up to about half where that atom is much the lighter. The layer is held still too, so the stretch of a heavy atom's bond to one of its light atoms can be several times too low. The layer serves as the surface. Its atoms stay near their places in the lowest arrangement found in which all touch the slab, and none of the slab's moves by over about 1.8 Å. Each energy is taken against that layer alone. Whatever the equation names is added to the whole layer. Whether such a layer would form, or last at a process's temperature, isn't tested here. Each reactant and product is at its lowest found, in a cell of its own with the whole layer. But SiH4* was sought by landing the free molecule, so a lower form may lie behind a barrier. A path may pass through such a form, and the values still count from the given one.", "the_layer_alone_in_rev-vdW-DF2": {"copies_by_their_bonds": {"Si to 1 Si": 10, "Si to 1 Mo and 2 Si": 5, "Si to 1 Mo and 3 Si": 2, "no bond to the slab": 2, "Si to 1 Mo and 1 Si": 1, "Si to 1 Mo and 4 Si": 1}, "contacts_of_bonding_length_between_copies": {"Si–Si": 33}, "it_rebuilds_the_face": "It moves atoms of the slab by up to about 1.6 Å."}, "search": "The learned potential PET-MAD began 18 scans and 40 guesses with the bonds half made, and refined the lowest. DFT tried 1 of its lowest paths, and a lower one may exist. Moves between sites are taken to be faster than the step.", "known_errors": ["Against 15 barriers of small molecules on Ru, Rh, Ir and NiAl, derived from measurements (three are those of functionals that match molecular beams, one of them RPBE), the mean absolute error was 0.41 eV (46% of the mean size) in rev-vdW-DF2, 0.50 (55%) in r²SCAN+rVV10, 0.35 (39%) in optB88-vdW and 0.16 (18%) in RPBE. On average rev-vdW-DF2 put the 7 from the gas 0.56 eV (77%) too low, the 5 splittings on the surface 0.29 eV (31%) too low and the 3 recombinations 0.28 eV (22%) too high. In rev-vdW-DF2, 29 differences between them of over 0.2 eV (0.87 on average) were 58% off, and 86% had the right sign. So rev-vdW-DF2 missed our pass mark (0.2 eV and 25%, with differences under 50% off and 85% right in sign). RPBE met it. Trends between faces are barely tested. No measured case had a halogen, a precursor or a large ligand, or was on Mo or a silicide.", "That check is of clean faces. Among spectators only two values were checked, water's binding among O on Ru and CO's barrier to burning among O on Rh (with 0.44 of a layer, against the measured 0.5), and the mean absolute error was 0.18 eV (20% of the mean size) in rev-vdW-DF2, 0.33 (37%) in r²SCAN+rVV10, 0.18 (21%) in optB88-vdW and 0.27 (30%) in RPBE. These are too few for a pass.", "A lower arrangement may exist. A fragment that is no step's reactant has seldom had such a start.", "Of 161 random states and tops on covered faces, a search twice as long from another seed found one lower by over 0.1 eV for 29 (18%), by 1.12 eV at most, and only a higher one for 25. It found one for 1 of the 2 that had none.", "In 14 random cases with no spin in the narrower cells, VASP's r²SCAN+rVV10 gave the saddles' heights over their two ends within 0.008 eV of this program's on average (1.0% of their mean size), and 0.04 eV at worst."], "outcome": "The top is a saddle that was converged on DFT's forces, with a negative curvature along its mode. DFT relaxations from its two sides gave the structures before and after it. Those could stop at 0.05 eV/Å, so either may be a shelf and no true minimum.", "top_above_the_reactants_eV": {"covered": {"rev-vdW-DF2": 0.39, "r²SCAN+rVV10": 0.45, "optB88-vdW": 0.39, "RPBE": 0.46, "range": "0.07 eV, 17% of their mean size (0.06 eV without RPBE)"}, "clean": {"rev-vdW-DF2": 0.46, "r²SCAN+rVV10": 0.39, "optB88-vdW": 0.55, "RPBE": 0.6}}, "top_above_the_free_molecule_eV": {"covered": {"rev-vdW-DF2": 0.11, "r²SCAN+rVV10": 0.16, "optB88-vdW": 0.06, "RPBE": 0.64, "range": "0.58 eV, 239% of their mean size (0.10 eV without RPBE)", "signs": "agree"}, "clean": {"rev-vdW-DF2": 0.23, "r²SCAN+rVV10": 0.16, "optB88-vdW": 0.28, "RPBE": 0.7}}, "top_above_the_products_eV": {"covered": {"rev-vdW-DF2": 1.71, "r²SCAN+rVV10": 1.98, "optB88-vdW": 1.7, "RPBE": 1.91, "range": "0.28 eV, 15% of their mean size (0.28 eV without RPBE)"}, "clean": {"rev-vdW-DF2": 1.54, "r²SCAN+rVV10": 1.64, "optB88-vdW": 1.62, "RPBE": 1.69}}, "reaction_energy_eV": {"covered": {"rev-vdW-DF2": -1.32, "r²SCAN+rVV10": -1.53, "optB88-vdW": -1.31, "RPBE": -1.45, "range": "0.22 eV, 16% of their mean size (0.22 eV without RPBE)", "signs": "agree"}, "clean": {"rev-vdW-DF2": -1.08, "r²SCAN+rVV10": -1.25, "optB88-vdW": -1.06, "RPBE": -1.09}}, "rise_of_the_top_from_the_clean_face_eV": {"rev-vdW-DF2": -0.13, "r²SCAN+rVV10": 0.0, "optB88-vdW": -0.22, "RPBE": -0.07, "range": "0.22 eV, 210% of their mean size (0.22 eV without RPBE)", "signs": "too near zero to tell"}, "rates": {"about": "By transition-state theory, at kT/h over the highest in free energy of the top and the two sides, with no tunnelling, diffusion or count of equivalent paths. Where two fragments meet, a constant is per site, and is to be multiplied by both coverages. The adsorbate's atoms vibrate harmonically on a rigid slab, with imaginary modes and those under 50 cm⁻¹ raised to that, which understates the entropy of what is loosely bound. They leave out the layer's own vibrations and the entropy of its arrangements.", "°C": [200, 300, 400], "forward": {"rev-vdW-DF2_zero_point_change_to_the_top_eV": -0.06, "rev-vdW-DF2_prefactor_over_the_top_at_300_°C_per_s": "3.1e+11", "log10_rate_constant_per_s": {"rev-vdW-DF2": [8.0, 8.6, 9.0], "r²SCAN+rVV10": [7.4, 8.1, 8.6], "optB88-vdW": [8.0, 8.6, 9.0], "RPBE": [7.2, 8.0, 8.5], "range": [0.8, 0.6, 0.5], "range_without_RPBE": [0.6, 0.5, 0.4]}}, "backward": {"rev-vdW-DF2_zero_point_change_to_the_top_eV": -0.06, "rev-vdW-DF2_prefactor_over_the_top_at_300_°C_per_s": "5.4e+12", "log10_rate_constant_per_s": {"rev-vdW-DF2": [-4.8, -1.7, 0.5], "r²SCAN+rVV10": [-7.7, -4.1, -1.6], "optB88-vdW": [-4.8, -1.7, 0.5], "RPBE": [-6.9, -3.5, -1.0], "range": [2.9, 2.4, 2.1], "range_without_RPBE": [2.9, 2.4, 2.1]}}, "from_the_gas": {"about": "Of an ideal gas that is trapped at every collision, and then either leaves or takes this step, on 15 sites a nm².", "collisions_per_site_and_s_at_10_Pa": [14000.0, 13000.0, 12000.0], "log10_chance_per_collision": {"rev-vdW-DF2": [-3.0, -2.7, -2.5], "r²SCAN+rVV10": [-3.5, -3.2, -2.9], "optB88-vdW": [-2.4, -2.2, -2.1], "RPBE": [-8.6, -7.3, -6.4], "range": [6.2, 5.1, 4.3], "range_without_RPBE": [1.1, 1.0, 0.8]}}}, "in_rev-vdW-DF2": {"apart": {"SiH4*": "no bond to the slab", "H*": "H to 1 Si", "SiH3*": "Si to 1 Si"}, "along_the_path": {"before": {"eV_against_the_top_on_the_structures_mesh": -0.38, "parting_Si1–H3_Å": 1.49, "bonded": "no bond to the slab"}, "top": {"eV_against_the_top_on_the_structures_mesh": 0.0, "parting_Si1–H3_Å": 1.62, "bonded": "H to 1 Si"}, "after": {"eV_against_the_top_on_the_structures_mesh": -1.15, "parting_Si1–H3_Å": 2.38, "bonded": "Si to 1 Si; H to 1 Si"}}, "at_the_top": {"bonds_to_the_slab_Å": {"H3–Si(l)": [1.9]}, "own_bonds_Å": {"Si1–H2": 1.49, "Si1–H3": 1.62, "Si1–H4": 1.5, "Si1–H5": 1.49}, "bader_charge_e": -0.11, "bader_charges_e": {"Si1": 2.42, "H2": -0.64, "H3": -0.6, "H4": -0.65, "H5": -0.64}, "work_function_eV": {"the_layer_alone": 4.59, "with_it": 4.41}, "wavenumbers_cm-1": "311i 43 95 119 255 332 500 792 823 887 948 1436 2106 2141 2161", "structure_Å": "Si1 0.00 0.00 4.17; H2 -0.52 1.29 4.71; H3 -0.54 0.18 2.65; H4 1.37 -0.22 4.72; H5 -0.86 -1.15 4.57; Si(l) -2.28 0.35 1.91"}}, "notes": ["SiH4* is taken as it lands from the gas, with no full bond from its Si to the slab. A form with one may be much lower, and may be the one in which it lands on another face.", "The two faces' tops are bound in unlike ways, so their difference includes a change of path.", "In RPBE the reactant lies above the free molecule at this structure, so barriers and rates from that state mean little there."], "doubts": ["Some of these results are doubtful; see the notes after them."], "notes_on_the_results": {"doubts": ["SiH4* moves distant atoms of the slab or the layer by up to 1.09 Å, so its energy may include a change of the face itself.", "H* moves distant atoms of the slab or the layer by up to 0.57 Å, so its energy may include a change of the face itself.", "SiH3* moves distant atoms of the slab or the layer by up to 0.7 Å, so its energy may include a change of the face itself.", "The top moves distant atoms of the slab or the layer by up to 0.78 Å, so its energy may include a change of the face itself.", "The top is taken against the reactant's rearranged layer too."]}, "run_times": ["a search for a fragment's layers with the learned potential PET-MAD (113 atoms): 2,237 s on 16 vCPUs (AMD EPYC).", "anneals by molecular dynamics, and relaxations with a learned potential, and not DFT (105 atoms): 147 s on one shared H100.", "relaxations with a learned potential, and not DFT (105 atoms): 1 s on one shared H100.", "rev-vdW-DF2 relaxation of a slab in our DFT code, 5 runs (105 atoms): 83 to 173 s each on 16 vCPUs (AMD EPYC, Intel Xeon).", "rev-vdW-DF2 single point on a slab in our DFT code, with a search for lower electronic states, 6 runs (105 to 110 atoms): 18 to 328 s each on 16 vCPUs (AMD EPYC, Intel Xeon).", "a search for a fragment's poses with the learned potential PET-MAD (110 atoms): 300 s on 16 vCPUs (AMD EPYC).", "a search for a step's saddles with the learned potential PET-MAD (110 atoms): 1,583 s on 16 vCPUs (AMD EPYC).", "rev-vdW-DF2 search for a saddle and its ends in our DFT code, with the learned potential PET-MAD choosing the steps (110 atoms): 1,564 s on 16 vCPUs (Intel Xeon).", "r²SCAN+rVV10 single point on a slab in our DFT code, with a search for lower electronic states, 3 runs (105 to 110 atoms): 119 to 304 s each on 16 vCPUs (AMD EPYC, Intel Xeon).", "optB88-vdW single point on a slab in our DFT code, with a search for lower electronic states, 3 runs (105 to 110 atoms): 37 to 153 s each on 16 vCPUs (AMD EPYC, Intel Xeon).", "RPBE single point on a slab in our DFT code, with a search for lower electronic states, 3 runs (105 to 110 atoms): 35 to 159 s each on 16 vCPUs (AMD EPYC, Intel Xeon).", "rev-vdW-DF2 force constants of an adsorbate by finite differences in our DFT code (110 atoms): 482 s on 16 vCPUs (AMD EPYC)."]}